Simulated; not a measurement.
{"series": "Ions by the loss of NCO from SiClₙ(NCO), in the gas", "what_changes": "the number of Cl ligands, n", "about": "These values are gathered from the members' own records, and the series may have further members that aren't given here. A pair of members is compared in the methods that have both. The methods disagree on it if two put it in opposite orders, each by more than any stated margin, and it's otherwise too close to tell if one is within that margin. Signs are counted likewise. A percentage is null where the mean size is within the margin. Agreement between methods doesn't show that they're right.", "quantities": [{"quantity": "the threshold at 0 K of dissociative attachment, with the electron on what is lost, in eV", "methods_and_checks": ["A threshold is the least energy that an electron has to bring for the parts at rest, with no barrier or resonance calculated, and a negative one means that the step gives out energy. Single points in PySCF, in a triple-zeta basis with diffuse functions (quadruple zeta for CCSD(T)), on ωB97X-D3(BJ) structures, with a shared spin–orbit shift and, unless the value is vertical, zero-point energy. A member may never have been made. Each ion has the lowest form that any start reached. Other isomers weren't searched for, and may lie lower. Thresholds of attachment aren't checked against measurements."], "members": [{"member": "e⁻ + Si(NCO) → Si + NCO⁻", "ωB97M-V": 1.23, "PBE0-D3(BJ)": 1.29, "r²SCAN-D4": 1.3, "B2GP-PLYP-D3(BJ)": 1.17, "CCSD(T)": 1.05}, {"member": "e⁻ + SiCl(NCO) → SiCl + NCO⁻", "ωB97M-V": 1.29, "PBE0-D3(BJ)": 1.26, "r²SCAN-D4": 1.27, "B2GP-PLYP-D3(BJ)": 1.22, "CCSD(T)": 1.14}, {"member": "e⁻ + SiCl2(NCO) → SiCl2 + NCO⁻", "ωB97M-V": -0.5, "PBE0-D3(BJ)": -0.11, "r²SCAN-D4": 0.01, "B2GP-PLYP-D3(BJ)": -0.28, "CCSD(T)": -0.45}, {"member": "e⁻ + SiCl3(NCO) → SiCl3 + NCO⁻", "ωB97M-V": 1.63, "PBE0-D3(BJ)": 1.53, "r²SCAN-D4": 1.48, "B2GP-PLYP-D3(BJ)": 1.56, "CCSD(T)": 1.55}], "agreement": {"margin": 0.05, "all methods": {"on_each_member's_sign": {"agree": 3, "disagree": 0, "too_close_to_tell": 1}, "on_each_pair's_order": {"agree": 5, "disagree": 0, "too_close_to_tell": 1}}, "PBE0-D3(BJ) against ωB97M-V": {"on_each_member's_sign": {"agree": 4, "disagree": 0}, "on_each_pair's_order": {"agree": 5, "disagree": 0, "too_close_to_tell": 1}, "mean_difference": 0.08, "mean_absolute_difference_as_percent_of_the_mean_size": 12.5, "mean_absolute_difference_in_changes_between_members_as_percent_of_their_mean_size": 24.2}, "r²SCAN-D4 against ωB97M-V": {"on_each_member's_sign": {"agree": 3, "disagree": 0, "too_close_to_tell": 1}, "on_each_pair's_order": {"agree": 5, "disagree": 0, "too_close_to_tell": 1}, "mean_difference": 0.103, "mean_absolute_difference_as_percent_of_the_mean_size": 16.1, "mean_absolute_difference_in_changes_between_members_as_percent_of_their_mean_size": 32.1}, "B2GP-PLYP-D3(BJ) against ωB97M-V": {"on_each_member's_sign": {"agree": 4, "disagree": 0}, "on_each_pair's_order": {"agree": 5, "disagree": 0, "too_close_to_tell": 1}, "mean_difference": 0.005, "mean_absolute_difference_as_percent_of_the_mean_size": 9.0, "mean_absolute_difference_in_changes_between_members_as_percent_of_their_mean_size": 13.6}, "CCSD(T) against ωB97M-V": {"on_each_member's_sign": {"agree": 4, "disagree": 0}, "on_each_pair's_order": {"agree": 6, "disagree": 0}, "mean_difference": -0.09, "mean_absolute_difference_as_percent_of_the_mean_size": 9.9, "mean_absolute_difference_in_changes_between_members_as_percent_of_their_mean_size": 11.8}}}, {"quantity": "the threshold at 0 K of dissociative ionisation, in eV", "methods_and_checks": ["A threshold is the least energy that an electron has to bring for the parts at rest, with no barrier or resonance calculated, and a negative one means that the step gives out energy. Single points in PySCF, in a triple-zeta basis with diffuse functions (quadruple zeta for CCSD(T)), on ωB97X-D3(BJ) structures, with a shared spin–orbit shift and, unless the value is vertical, zero-point energy. A member may never have been made. Each ion has the lowest form that any start reached. Other isomers weren't searched for, and may lie lower. The check that follows covers only the members that are marked as within it. On 16 measured thresholds of dissociative ionisation (of halomethanes, three hydrides and three carbonyls), ωB97M-V is off by a mean of 0.25 eV (2.1%), which passes the limit of 3% that was set beforehand, as do its trends."], "members": [{"member": "e⁻ + Si(NCO) → Si⁺ + NCO + 2 e⁻", "ωB97M-V": 12.61, "PBE0-D3(BJ)": 12.9, "r²SCAN-D4": 12.95, "B2GP-PLYP-D3(BJ)": 12.76, "CCSD(T)": 12.74}, {"member": "e⁻ + SiCl(NCO) → SiCl⁺ + NCO + 2 e⁻", "ωB97M-V": 11.89, "PBE0-D3(BJ)": 12.11, "r²SCAN-D4": 12.1, "B2GP-PLYP-D3(BJ)": 12.09, "CCSD(T)": 12.02}, {"member": "e⁻ + SiCl2(NCO) → SiCl2⁺ + NCO + 2 e⁻", "ωB97M-V": 12.61, "PBE0-D3(BJ)": 12.76, "r²SCAN-D4": 12.69, "B2GP-PLYP-D3(BJ)": 12.81, "CCSD(T)": 12.76}, {"member": "e⁻ + SiCl3(NCO) → SiCl3⁺ + NCO + 2 e⁻", "ωB97M-V": 12.86, "PBE0-D3(BJ)": 12.89, "r²SCAN-D4": 12.81, "B2GP-PLYP-D3(BJ)": 12.99, "CCSD(T)": 12.96}], "agreement": {"margin": 0.05, "all methods": {"on_each_member's_sign": {"agree": 4, "disagree": 0}, "on_each_pair's_order": {"agree": 4, "disagree": 1, "too_close_to_tell": 1}}, "PBE0-D3(BJ) against ωB97M-V": {"on_each_member's_sign": {"agree": 4, "disagree": 0}, "on_each_pair's_order": {"agree": 4, "disagree": 0, "too_close_to_tell": 2}, "mean_difference": 0.173, "mean_absolute_difference_as_percent_of_the_mean_size": 1.4, "mean_absolute_difference_in_changes_between_members_as_percent_of_their_mean_size": 29.2}, "r²SCAN-D4 against ωB97M-V": {"on_each_member's_sign": {"agree": 4, "disagree": 0}, "on_each_pair's_order": {"agree": 4, "disagree": 1, "too_close_to_tell": 1}, "mean_difference": 0.145, "mean_absolute_difference_as_percent_of_the_mean_size": 1.4, "mean_absolute_difference_in_changes_between_members_as_percent_of_their_mean_size": 44.7}, "B2GP-PLYP-D3(BJ) against ωB97M-V": {"on_each_member's_sign": {"agree": 4, "disagree": 0}, "on_each_pair's_order": {"agree": 5, "disagree": 0, "too_close_to_tell": 1}, "mean_difference": 0.17, "mean_absolute_difference_as_percent_of_the_mean_size": 1.4, "mean_absolute_difference_in_changes_between_members_as_percent_of_their_mean_size": 8.9}, "CCSD(T) against ωB97M-V": {"on_each_member's_sign": {"agree": 4, "disagree": 0}, "on_each_pair's_order": {"agree": 5, "disagree": 0, "too_close_to_tell": 1}, "mean_difference": 0.128, "mean_absolute_difference_as_percent_of_the_mean_size": 1.0, "mean_absolute_difference_in_changes_between_members_as_percent_of_their_mean_size": 5.2}}}, {"quantity": "the threshold at 0 K of dissociative attachment, with the electron on what remains, in eV", "methods_and_checks": ["A threshold is the least energy that an electron has to bring for the parts at rest, with no barrier or resonance calculated, and a negative one means that the step gives out energy. Single points in PySCF, in a triple-zeta basis with diffuse functions (quadruple zeta for CCSD(T)), on ωB97X-D3(BJ) structures, with a shared spin–orbit shift and, unless the value is vertical, zero-point energy. A member may never have been made. Each ion has the lowest form that any start reached. Other isomers weren't searched for, and may lie lower. Thresholds of attachment aren't checked against measurements."], "members": [{"member": "e⁻ + Si(NCO) → Si⁻ + NCO", "ωB97M-V": 3.43, "PBE0-D3(BJ)": 3.26, "r²SCAN-D4": 3.13, "B2GP-PLYP-D3(BJ)": 3.51, "CCSD(T)": 3.22}, {"member": "e⁻ + SiCl(NCO) → SiCl⁻ + NCO", "ωB97M-V": 3.66, "PBE0-D3(BJ)": 3.37, "r²SCAN-D4": 3.25, "B2GP-PLYP-D3(BJ)": 3.65, "CCSD(T)": 3.5}, {"member": "e⁻ + SiCl2(NCO) → SiCl2⁻ + NCO", "ωB97M-V": 1.91, "PBE0-D3(BJ)": 2.0, "r²SCAN-D4": 2.02, "B2GP-PLYP-D3(BJ)": 2.14, "CCSD(T)": 1.97}, {"member": "e⁻ + SiCl3(NCO) → SiCl3⁻ + NCO", "ωB97M-V": 2.08, "PBE0-D3(BJ)": 2.15, "r²SCAN-D4": 2.14, "B2GP-PLYP-D3(BJ)": 2.31, "CCSD(T)": 2.22}], "agreement": {"margin": 0.05, "all methods": {"on_each_member's_sign": {"agree": 4, "disagree": 0}, "on_each_pair's_order": {"agree": 6, "disagree": 0}}, "PBE0-D3(BJ) against ωB97M-V": {"on_each_member's_sign": {"agree": 4, "disagree": 0}, "on_each_pair's_order": {"agree": 6, "disagree": 0}, "mean_difference": -0.075, "mean_absolute_difference_as_percent_of_the_mean_size": 5.6, "mean_absolute_difference_in_changes_between_members_as_percent_of_their_mean_size": 20.9}, "r²SCAN-D4 against ωB97M-V": {"on_each_member's_sign": {"agree": 4, "disagree": 0}, "on_each_pair's_order": {"agree": 6, "disagree": 0}, "mean_difference": -0.135, "mean_absolute_difference_as_percent_of_the_mean_size": 7.9, "mean_absolute_difference_in_changes_between_members_as_percent_of_their_mean_size": 29.1}, "B2GP-PLYP-D3(BJ) against ωB97M-V": {"on_each_member's_sign": {"agree": 4, "disagree": 0}, "on_each_pair's_order": {"agree": 6, "disagree": 0}, "mean_difference": 0.132, "mean_absolute_difference_as_percent_of_the_mean_size": 5.0, "mean_absolute_difference_in_changes_between_members_as_percent_of_their_mean_size": 13.2}, "CCSD(T) against ωB97M-V": {"on_each_member's_sign": {"agree": 4, "disagree": 0}, "on_each_pair's_order": {"agree": 6, "disagree": 0}, "mean_difference": -0.0425, "mean_absolute_difference_as_percent_of_the_mean_size": 5.1, "mean_absolute_difference_in_changes_between_members_as_percent_of_their_mean_size": 19.2}}}]}